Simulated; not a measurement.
{"material": "In(101) on Pt₂Si(101) (ThH₂ structure)", "family": "metal films on ceramics with which they would react", "design": {"metal": "In(101)", "substrate": "Pt2Si(101)"}, "interface": "In(101) on Pt₂Si(101) (ThH₂ structure)", "metal_structure": "body-centred tetragonal", "model": "A clean film on a clean face, at 0 K. It is strained to a common cell with at least six of its atoms to a layer, and never to a smaller one or a multiple of that, even where the two lattices match, so it usually meets the face at many different sites. The work of adhesion is the work to part them, or twice the metal's surface energy if that is less. The contact angle follows from it by the Young–Dupré equation.", "method": "r²SCAN+rVV10 with PAW at 450 eV, in the DFT code. The learned potential PET-MAD searched for the face's reconstruction and the film's placing, and DFT relaxed the lowest that it found, with the ceramic's lower half held and the film's outer layers rigid. There is no dipole correction. Each material's crystal and surface energy, and an insulator's band edges, were calculated once beforehand, and aren't among this design's timed runs.", "check_against_measurements": {"summary": "This method failed its check. On 45 pairs that would react, changes in the work of adhesion were 1.3 J/m² from those of liquid drops, mostly read at second hand, where 0.45 was allowed and predicting none gives 0.94. Under half of the large changes had the right sign. The drops' works were divided by 0.78, for temperature. A real drop lies on the products of its reaction, while this film lies on the unreacted crystal. The angle was not scored, and the height and any barrier are unchecked.", "properties": {}}, "caution": "Some of these results are doubtful; see the notes after them.", "work_of_adhesion_J_per_m2": 1.03, "work_to_part_J_per_m2": 2.06, "work_to_part_before_sides_relax_J_per_m2": 2.45, "work_to_part_by_PET_MAD_J_per_m2": 1.73, "given_back_as_sides_relax_J_per_m2": {"film": 0.15, "ceramic": 0.25}, "contact_angle_degrees": 0, "metal_surface_energy_J_per_m2": 0.52, "ceramic_surface_energy_mean_of_both_faces_J_per_m2": 1.71, "first_layer_above_highest_ceramic_atom_angstrom": 1.92, "first_layer_to_nearest_ceramic_atom": {"In–Pt": {"least_angstrom": 2.67, "mean_angstrom": 2.8, "film_atoms": 13, "film_atoms_near_the_least": 13, "near_means_within_angstrom": 0.35}, "In–Si": {"least_angstrom": 2.83, "mean_angstrom": 3.18, "film_atoms": 13, "film_atoms_near_the_least": 7, "near_means_within_angstrom": 0.35}}, "in_the_top_angstrom_of_a_cell_of_the_bare_face": "1 Pt and 1 Si", "area_angstrom2": 126.0, "film_principal_strains": [0.0225, -0.0017], "angle_as_laid_between_film_shortest_in_plane_bond_and_face_shortest_repeat_degrees": 14.5, "k_mesh": [3, 3, 1], "crystals": ["Pt₂Si is indexed in I4/mmm, with a = 3.935 Å, c = 5.933 Å, as DFT relaxed it. It started from the Crystallography Open Database's entry 1539010, which PET-MAD relaxed first."], "structure_relaxed_by_PET_MAD": {"cell_angstrom": [[5.71, 10.331, 0.0], [-12.201, 0.0, 0.0], [0.0, 0.0, 29.242]], "elements": ["Pt", "Pt", "Pt", "Pt", "Pt", "Pt", "Pt", "Pt", "Pt", "Si", "Si", "Si", "Si", "Si", "Si", "Si", "Si", "Si", "Pt", "Pt", "Pt", "Pt", "Pt", "Pt", "Pt", "Pt", "Pt", "Pt", "Pt", "Pt", "Pt", "Pt", "Pt", "Pt", "Pt", "Pt", "Si", "Si", "Si", "Si", "Si", "Si", "Si", "Si", "Si", "Pt", "Pt", "Pt", "Pt", "Pt", "Pt", "Pt", "Pt", "Pt", "Pt", "Pt", "Pt", "Pt", "Pt", "Pt", "Pt", "Pt", "Pt", "Si", "Si", "Si", "Si", "Si", "Si", "Si", "Si", "Si", "Pt", "Pt", "Pt", "Pt", "Pt", "Pt", "Pt", "Pt", "Pt", "In", "In", "In", "In", "In", "In", "In", "In", "In", "In", "In", "In", "In", "In", "In", "In", "In", "In", "In", "In", "In", "In", "In", "In", "In", "In", "In", "In", "In", "In", "In", "In", "In", "In", "In", "In", "In", "In", "In", "In", "In", "In", "In", "In", "In", "In", "In", "In", "In", "In", "In", "In"], "positions_angstrom": [[-0.665, 2.613, 5.5], [-4.732, 2.613, 5.5], [-8.799, 2.613, 5.5], [1.238, 6.057, 5.5], [-2.829, 6.057, 5.5], [-6.896, 6.057, 5.5], [3.141, 9.501, 5.5], [-0.926, 9.501, 5.5], [-4.993, 9.501, 5.5], [-2.668, 1.473, 6.004], [-6.735, 1.473, 6.004], [-10.802, 1.473, 6.004], [-0.765, 4.917, 6.004], [-4.832, 4.917, 6.004], [-8.899, 4.917, 6.004], [1.138, 8.361, 6.004], [-2.929, 8.361, 6.004], [-6.996, 8.361, 6.004], [-0.567, 0.312, 6.941], [-4.634, 0.312, 6.941], [-8.701, 0.312, 6.941], [1.336, 3.756, 6.941], [-2.731, 3.756, 6.941], [-6.798, 3.756, 6.941], [3.239, 7.2, 6.941], [-0.828, 7.2, 6.941], [-4.895, 7.2, 6.941], [-2.601, 1.436, 8.523], [-6.668, 1.436, 8.523], [-10.735, 1.436, 8.523], [-0.697, 4.88, 8.523], [-4.764, 4.88, 8.523], [-8.831, 4.88, 8.523], [1.206, 8.324, 8.523], [-2.861, 8.324, 8.523], [-6.928, 8.324, 8.523], [-0.521, 0.288, 9.353], [-4.588, 0.288, 9.353], [-8.655, 0.288, 9.353], [1.382, 3.732, 9.353], [-2.685, 3.732, 9.353], [-6.752, 3.732, 9.353], [3.286, 7.175, 9.353], [-0.782, 7.175, 9.353], [-4.848, 7.175, 9.353], [-0.627, 2.587, 10.18], [-4.692, 2.592, 10.178], [-8.758, 2.605, 10.178], [1.281, 6.036, 10.186], [-2.785, 6.038, 10.189], [-6.867, 6.031, 10.177], [3.185, 9.486, 10.18], [-0.884, 9.474, 10.191], [-4.949, 9.479, 10.196], [-0.511, 0.285, 11.835], [-4.605, 0.279, 11.826], [-8.645, 0.337, 11.804], [1.35, 3.733, 11.815], [-2.691, 3.749, 11.822], [-6.749, 3.735, 11.825], [3.272, 7.208, 11.818], [-0.756, 7.157, 11.826], [-4.893, 7.15, 11.803], [-0.634, 2.586, 12.638], [-4.697, 2.599, 12.609], [-8.758, 2.586, 12.652], [1.254, 6.047, 12.667], [-2.806, 6.024, 12.661], [-6.859, 6.06, 12.655], [3.178, 9.499, 12.637], [-0.877, 9.49, 12.669], [-4.942, 9.478, 12.683], [-2.644, 1.463, 13.464], [-6.672, 1.476, 13.584], [-10.754, 1.472, 13.53], [-0.735, 4.871, 13.587], [-4.822, 4.878, 13.584], [-8.865, 4.9, 13.4], [1.198, 8.342, 13.591], [-2.879, 8.332, 13.25], [-6.974, 8.355, 13.557], [-2.84, 5.274, 15.529], [-2.986, 8.416, 15.905], [-5.592, 6.868, 15.468], [-8.905, 6.924, 15.273], [-12.277, 6.781, 15.547], [-3.06, 11.452, 15.515], [-6.052, 10.126, 15.536], [-9.29, 9.91, 15.504], [-12.433, 9.92, 15.552], [-7.112, 3.92, 15.291], [-10.621, 3.855, 15.258], [-7.653, 12.952, 15.494], [1.257, 12.803, 15.414], [-6.832, 4.347, 18.27], [-5.898, 7.419, 18.42], [-9.13, 6.721, 18.284], [-12.274, 5.967, 18.428], [-15.541, 5.1, 18.467], [-5.178, 10.601, 18.378], [-8.402, 9.857, 18.378], [-11.618, 9.266, 18.411], [-2.578, 8.326, 18.684], [-4.371, 13.859, 18.223], [-7.528, 13.013, 18.448], [-10.888, 12.41, 18.377], [-1.964, 11.59, 18.396], [-4.778, 3.836, 21.043], [-3.96, 7.014, 21.043], [-7.215, 6.22, 21.043], [-10.469, 5.425, 21.043], [-13.724, 4.63, 21.043], [-3.142, 10.193, 21.043], [-6.396, 9.398, 21.043], [-9.651, 8.604, 21.043], [-12.906, 7.809, 21.043], [-2.323, 13.372, 21.043], [-5.578, 12.577, 21.043], [-8.833, 11.782, 21.043], [-12.088, 10.988, 21.043], [-5.502, 5.742, 23.742], [-4.684, 8.92, 23.742], [-7.938, 8.126, 23.742], [-11.193, 7.331, 23.742], [-14.448, 6.536, 23.742], [-3.865, 12.099, 23.742], [-7.12, 11.304, 23.742], [-10.375, 10.51, 23.742], [-1.429, 9.715, 23.742], [-8.757, 4.947, 23.742], [-12.011, 4.152, 23.742], [-9.556, 13.688, 23.742], [-0.61, 12.894, 23.742]]}, "structure_relaxed_by_DFT": {"cell_angstrom": [[5.71, 10.331, 0.0], [-12.201, 0.0, 0.0], [0.0, 0.0, 29.242]], "elements": ["Pt", "Pt", "Pt", "Pt", "Pt", "Pt", "Pt", "Pt", "Pt", "Si", "Si", "Si", "Si", "Si", "Si", "Si", "Si", "Si", "Pt", "Pt", "Pt", "Pt", "Pt", "Pt", "Pt", "Pt", "Pt", "Pt", "Pt", "Pt", "Pt", "Pt", "Pt", "Pt", "Pt", "Pt", "Si", "Si", "Si", "Si", "Si", "Si", "Si", "Si", "Si", "Pt", "Pt", "Pt", "Pt", "Pt", "Pt", "Pt", "Pt", "Pt", "Pt", "Pt", "Pt", "Pt", "Pt", "Pt", "Pt", "Pt", "Pt", "Si", "Si", "Si", "Si", "Si", "Si", "Si", "Si", "Si", "Pt", "Pt", "Pt", "Pt", "Pt", "Pt", "Pt", "Pt", "Pt", "In", "In", "In", "In", "In", "In", "In", "In", "In", "In", "In", "In", "In", "In", "In", "In", "In", "In", "In", "In", "In", "In", "In", "In", "In", "In", "In", "In", "In", "In", "In", "In", "In", "In", "In", "In", "In", "In", "In", "In", "In", "In", "In", "In", "In", "In", "In", "In", "In", "In", "In", "In"], "positions_angstrom": [[-0.665, 2.613, 5.5], [-4.732, 2.613, 5.5], [-8.799, 2.613, 5.5], [1.238, 6.057, 5.5], [-2.829, 6.057, 5.5], [-6.896, 6.057, 5.5], [3.141, 9.501, 5.5], [-0.926, 9.501, 5.5], [-4.993, 9.501, 5.5], [-2.668, 1.473, 6.004], [-6.735, 1.473, 6.004], [-10.802, 1.473, 6.004], [-0.765, 4.917, 6.004], [-4.832, 4.917, 6.004], [-8.899, 4.917, 6.004], [1.138, 8.361, 6.004], [-2.929, 8.361, 6.004], [-6.996, 8.361, 6.004], [-0.567, 0.312, 6.941], [-4.634, 0.312, 6.941], [-8.701, 0.312, 6.941], [1.336, 3.756, 6.941], [-2.731, 3.756, 6.941], [-6.798, 3.756, 6.941], [3.239, 7.2, 6.941], [-0.828, 7.2, 6.941], [-4.895, 7.2, 6.941], [-2.601, 1.436, 8.523], [-6.668, 1.436, 8.523], [-10.735, 1.436, 8.523], [-0.697, 4.88, 8.523], [-4.764, 4.88, 8.523], [-8.831, 4.88, 8.523], [1.206, 8.324, 8.523], [-2.861, 8.324, 8.523], [-6.928, 8.324, 8.523], [-0.521, 0.288, 9.353], [-4.588, 0.288, 9.353], [-8.655, 0.288, 9.353], [1.382, 3.732, 9.353], [-2.685, 3.732, 9.353], [-6.752, 3.732, 9.353], [3.286, 7.175, 9.353], [-0.782, 7.175, 9.353], [-4.848, 7.175, 9.353], [-0.625, 2.586, 10.166], [-4.687, 2.585, 10.16], [-8.754, 2.602, 10.164], [1.288, 6.03, 10.173], [-2.781, 6.034, 10.176], [-6.866, 6.027, 10.164], [3.189, 9.482, 10.166], [-0.875, 9.468, 10.178], [-4.946, 9.48, 10.187], [-0.506, 0.281, 11.806], [-4.596, 0.266, 11.806], [-8.632, 0.333, 11.777], [1.359, 3.726, 11.79], [-2.689, 3.743, 11.802], [-6.745, 3.72, 11.795], [3.279, 7.195, 11.793], [-0.741, 7.144, 11.801], [-4.892, 7.144, 11.776], [-0.621, 2.579, 12.618], [-4.69, 2.583, 12.586], [-8.747, 2.57, 12.647], [1.262, 6.032, 12.664], [-2.791, 6.017, 12.649], [-6.844, 6.045, 12.646], [3.193, 9.483, 12.62], [-0.866, 9.476, 12.662], [-4.93, 9.471, 12.673], [-2.629, 1.45, 13.401], [-6.655, 1.454, 13.526], [-10.751, 1.46, 13.469], [-0.729, 4.862, 13.526], [-4.802, 4.86, 13.501], [-8.85, 4.887, 13.34], [1.219, 8.328, 13.522], [-2.869, 8.322, 13.188], [-6.961, 8.344, 13.491], [-2.855, 5.215, 15.518], [-2.923, 8.372, 15.856], [-5.551, 6.872, 15.406], [-8.928, 6.932, 15.202], [-12.31, 6.78, 15.49], [-3.046, 11.41, 15.461], [-6.017, 10.107, 15.519], [-9.227, 9.916, 15.496], [-12.38, 9.916, 15.553], [-7.085, 3.93, 15.241], [-10.591, 3.832, 15.22], [-7.628, 12.943, 15.466], [1.26, 12.758, 15.398], [-6.801, 4.369, 18.219], [-5.93, 7.498, 18.342], [-9.108, 6.742, 18.202], [-12.265, 5.94, 18.364], [-15.635, 5.148, 18.419], [-5.085, 10.678, 18.346], [-8.293, 9.9, 18.341], [-11.516, 9.197, 18.377], [-2.552, 8.322, 18.631], [-4.305, 13.867, 18.18], [-7.527, 13.099, 18.399], [-10.867, 12.384, 18.347], [-1.876, 11.568, 18.335], [-4.811, 3.835, 20.982], [-3.992, 7.014, 20.982], [-7.247, 6.219, 20.982], [-10.502, 5.424, 20.982], [-13.757, 4.63, 20.982], [-3.174, 10.192, 20.982], [-6.429, 9.398, 20.982], [-9.684, 8.603, 20.982], [-12.938, 7.808, 20.982], [-2.356, 13.371, 20.982], [-5.611, 12.576, 20.982], [-8.865, 11.782, 20.982], [-12.12, 10.987, 20.982], [-5.534, 5.741, 23.681], [-4.716, 8.919, 23.681], [-7.971, 8.125, 23.681], [-11.226, 7.33, 23.681], [-14.48, 6.535, 23.681], [-3.898, 12.098, 23.681], [-7.153, 11.303, 23.681], [-10.407, 10.509, 23.681], [-1.461, 9.714, 23.681], [-8.789, 4.946, 23.681], [-12.044, 4.151, 23.681], [-9.589, 13.687, 23.681], [-0.643, 12.893, 23.681]]}, "work_of_adhesion_is_capped": "The calculated work to part is larger than the metal's own work of cohesion, so the work of adhesion is the latter. The work to part is the interface's, and a margin of under about 0.1 J/m² doesn't settle which would break first.", "notes_on_the_results": {"warnings": ["The first layer's atoms have moved sideways against one another by 0.7 Å in rms, so that layer has turned or rearranged under the rest of the film, and the results are for that structure. In PET-MAD this placing takes 1.73 J/m² to part, against a median of 1.69 for all 16.", "The ceramic's top, from which the height is taken, is at its highest Pt, and 0.32 Å above the bare face's. Of the atoms in its outer 1 Å, 8 of 9 Pt have risen by 0.14 to 0.32 Å and 1 of 9 Si has sunk by 0.11 Å. The rest have kept their heights within 0.1 Å.", "Relaxed from where they part, the two sides would give 2.11 J/m². The work to part is less, since a side lies lower when it's relaxed as it was first made.", "By PET-MAD's energies of known phases, these two would react, by 0.20 eV an atom. This is their contact before any new phase has grown."]}, "run_times": ["search of a film's placings with PET-MAD (133 atoms): 141 s on 16 vCPUs (Intel Xeon).", "r²SCAN+rVV10 relaxation of a slab, 5 runs (52 to 133 atoms): 57 to 654 s each on 16 vCPUs (AMD EPYC, Intel Xeon)."]}